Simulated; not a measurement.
{"formula": "MnAlF5", "space_group": "Cmcm", "property": "band gap and magnetic moments under pressure", "method": {"name": "r²SCAN+U (U = 1.7 eV on Mn), from cells of slightly less and more volume with the shape and atoms relaxed, at 0 K", "program": "dft", "known_error": "In our tests of r²SCAN on nine mostly stiff crystals without moments, the gap's dE/d ln V was on average 1.0 eV from the measured one and its dE/dP 7 meV per GPa, though a soft crystal's error per GPa can be many times that, and those tests say nothing of a magnet's slopes."}, "notes": ["The remaining notes are on the crystal's structure and ground state.", "In our tests on five chlorides and bromides, the gap in r²SCAN with a U was up to 1.5 eV too narrow. We have tested no fluoride, whose gap may be several eV too narrow.", "r²SCAN+U can choose the wrong magnetic order, or give one to a crystal that really has none."], "structure": {"cell": {"a": 3.59, "b": 9.897, "c": 9.52}, "sites": [["Mn", "4a", 0, 0, 0], ["Al", "4c", 0, 0.2952, 0.25], ["F", "4c", 0, 0.8079, 0.25], ["F", "8f", 0, 0.1712, 0.1165], ["F", "8f", 0, 0.4279, 0.1154]], "relaxed_in": "r²SCAN+U (U = 1.7 eV on Mn)", "starting_structure": "a measured one from the Crystallography Open Database"}, "values": {"gap_slope_with_pressure_meV_per_GPa": -11.8, "gap_slope_with_log_volume_eV": 1.13, "least_direct_gap_slope_with_log_volume_eV": 1.13, "log_moment_slope_with_log_volume": 0.03, "hydrostatic_bulk_modulus_GPa": 95.6}, "ground_state": {"method": "r²SCAN+U", "program": "dft", "energy_above_hull_meV_per_atom": 12, "band_gap_eV": 4.9, "magnetic_order": "antiferromagnetic"}, "notes_on_the_results": {"notes": ["With 2% less and more volume (steps of 0.02 in ln V), and the shape and atoms relaxed, in the same magnetic order, the pressure changes by +1.99 and −1.84 GPa, which is a bulk modulus of 95.6 GPa. Each 1% of volume changes a by 0.21%, b by 0.32% and c by 0.46%.", "The r²SCAN+U gap changes by −24 meV when squeezed and by +21 meV when stretched, so dE/d ln V is 1.13 eV and dE/dP is −11.8 meV per GPa.", "The gap stays direct, so the least direct gap has nearly the same slope.", "The integral of the spin density's size, which is 0.71 μB per atom, changes by −0.07% when squeezed and by +0.07% when stretched, so d ln m/d ln V is 0.03."]}, "run_times": {"this_property": ["r²SCAN+U relaxation in a fixed cell, 7 runs (28 atoms, 108 k-points, spin-polarised): from 21 s (2 steps) to 37 s (4 steps) on 16 vCPUs (AMD EPYC), summing to 3.5 min.", "r²SCAN+U single point with band energies, 3 runs (28 atoms, 108 k-points, bands at 48 k-points, spin-polarised): 18 to 21 s each on 16 vCPUs (AMD EPYC), summing to 60 s.", "Together these used 72 vCPU-minutes."]}}